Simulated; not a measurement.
{"formula": "SrAg2Se2", "space_group": "P-3m1", "property": "quasiparticle band gap", "method": {"name": "G₀W₀ from r²SCAN with the DFT code's correction for the incomplete basis, without phonons or spin–orbit coupling, but for the values that name the coupling", "program": "The DFT code, with the basis correction from", "known_error": "In our tests on 29 compounds of Ag, G₀W₀ from r²SCAN with the basis correction and the self-energy's diagonal alone missed 16 measured band gaps by 0.2 eV on average (by 7% in the median) and by 0.4 at worst, and was too wide in 4 and too narrow in 12. It lay from 0.27 eV below to 0.70 eV above the 13 measured optical gaps, which excitons can lower, and differed from them by 9% in the median. Spin–orbit coupling was included in those tests."}, "notes": ["For the gap with spin–orbit coupling, each band edge is moved as the coupling moves it in r²SCAN."], "values": {"band_gap_eV": 1.8, "gap_type": "direct", "valence_top_at": "Γ", "conduction_bottom_at": "Γ", "least_direct_gap_eV": 1.8, "numerical_error_eV": 0.25, "quasiparticle_weight_at_valence_top": 0.77, "quasiparticle_weight_at_conduction_bottom": 0.8, "gap_between_the_same_states_in_r²SCAN_eV": 1.03, "gap_between_the_same_states_with_bare_exchange_eV": 7.2, "band_gap_with_spin_orbit_eV": 1.71, "least_direct_gap_with_spin_orbit_eV": 1.71}, "structure": {"cell": {"a": 4.41, "c": 7.231}, "sites": [["Ag", "2d", "1/3", "2/3", 0.3822], ["Sr", "1a", 0, 0, 0], ["Se", "2d", "1/3", "2/3", 0.76]], "relaxed_in": "r²SCAN+rVV10", "starting_structure": "a calculated one, made by putting other elements into a structure from the Materials Project or the Crystallography Open Database and relaxing it with the learned potential PET-OMat"}, "ground_state": {"method": "r²SCAN+rVV10", "program": "dft", "energy_above_hull_meV_per_atom": 12, "band_gap_eV": 0.98, "magnetic_order": "none"}, "notes_on_the_results": {"notes": ["G₀W₀ starts from r²SCAN without rVV10, whose gap on this structure is 1.03 eV.", "On 144 k-points, with the screening and the empty bands cut off at 100 eV, G₀W₀'s gap is an unconverged 1.43 eV between the final edge states. Extrapolating the mesh, from 64 and 144 points, changes that by +0.03 eV. The DFT code's own correction for the incomplete basis, taken from two further runs on that finer mesh, one without it and one with it and with the program's own choice of bands and screening cutoff, changes it by +0.35 eV. The numerical error is about ±0.25 eV, mostly from the basis. The basis's share of that error isn't measured for this crystal, but is taken as 40% of the correction, and at least 0.25 eV.", "The compact d levels of Ag converge very slowly with the basis in GW, so where they form a band edge, the gap rests on the DFT code's correction for that basis, and may be off by a few tenths of an eV.", "As is usual, this G₀W₀ takes only the self-energy's diagonal, and linearises the quasiparticle equation. The weights Z are from the runs without the basis correction.", "The DFT code gives the quasiparticle levels and their correction for the basis, and our own scripts extrapolate them in k-points and interpolate them onto a denser mesh of k-points."]}, "run_times": {"this_property": ["G₀W₀@r²SCAN quasiparticle energies with their ground state (5 atoms, 4×4×4 k-mesh, 317 bands, 100 eV screening cutoff): 18 s on 4 vCPUs (Intel Xeon).", "G₀W₀@r²SCAN quasiparticle energies with their ground state (5 atoms, 144 k-points, 317 bands, 100 eV screening cutoff): 9 s on 16 vCPUs (AMD EPYC).", "r²SCAN+rVV10 single point with band energies (5 atoms, 240 k-points, bands at 27 k-points): 9 s on 4 vCPUs (Intel Xeon).", "G₀W₀@r²SCAN quasiparticle energies without the basis correction, with their ground state (5 atoms, 144 k-points, 317 bands, 100 eV screening cutoff): 82 s on 4 vCPUs (Intel Xeon).", "G₀W₀@r²SCAN quasiparticle energies with the basis correction, with their ground state (5 atoms, 144 k-points, 210 bands, 100 eV screening cutoff): 75 s on 4 vCPUs (Intel Xeon).", "r²SCAN single point, 2 runs (5 atoms): 5 s (100 k-points) and 8 s (375 k-points) on 4 vCPUs (AMD EPYC).", "r²SCAN single point with band energies, 2 runs (5 atoms, 100 k-points): 6 s (bands at 3 k-points) and 12 s (bands at 68 k-points) on 4 vCPUs (AMD EPYC).", "r²SCAN+SOC single point with band energies (5 atoms, 100 k-points, with a search for the band edges over many further k-points): 3 s on 16 vCPUs (AMD EPYC).", "Together these used 18 vCPU-minutes."]}}